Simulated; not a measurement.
{"formula": "Na3Cd3RuO8", "space_group": "R-3m", "property": "Bader charges", "method": {"name": "r²SCAN, with Bader's analysis of the density", "program": "our DFT code", "known_error": "In our tests on over 100 crystals, our DFT code's and VASP's mean charges of an element differed by 0.01 e in the median, and by about 0.3 e at most, in perchlorates, where our DFT code's match a calculation with all the electrons."}, "notes": ["Sites are numbered by element in the order of the structure's list, and are given only where an element's atoms differ by 0.05 e or more.", "A Bader charge is not an oxidation state: in a salt it's usually smaller, and in an alloy it also counts how the atoms share the space.", "Our own script averages the atoms' charges, and gives any maximum of the density on a bond between two like atoms of a non-metal or metalloid to those atoms.", "Electrons between the atoms, as in an electride, count as an atom's unless the density has a maximum there.", "The remaining notes are on the crystal's structure and ground state.", "Without a U, r²SCAN can turn an insulating oxide or halide with moments into a metal.", "r²SCAN can give a metal moments that are too large, or that the real one lacks, and can choose the wrong order."], "caution": "The crystal's structure or ground state is in some doubt; see the notes after the results.", "structure": {"cell": {"a": 6.61, "c": 15.984}, "sites": [["Na", "9d", 0.5, 0, 0.5], ["Cd", "9e", 0.5, 0, 0], ["Ru", "3a", 0, 0, 0], ["O", "6c", 0, 0, 0.2656], ["O", "18h", 0.1367, 0.8633, 0.0681]], "relaxed_in": "r²SCAN", "starting_structure": "a calculated one from the Alexandria database"}, "values": {"mean_charges_e": {"Na": 0.88, "Cd": 1.3, "Ru": 2.3, "O": -1.1}, "charges_of_unlike_sites_e": {"O1": -1.17, "O2": -1.08}, "mean_basin_volumes_Å3": {"Na": 8.1, "Cd": 15.3, "Ru": 9.0, "O": 14.8}}, "ground_state": {"method": "r²SCAN", "program": "our DFT code", "energy_above_hull_meV_per_atom": 61, "magnetic_order": "ferromagnetic"}, "notes_on_the_results": {"notes": ["The remaining notes are on the crystal's structure and ground state.", "The Ru ions lie on a symmetry axis and, by a rough count from the net moment, may have their d level partly filled. Uniform strains that split it led to no clearly lower state, but no run started from a Jahn–Teller distortion that alternates from ion to ion. So r²SCAN could have missed a gap that needs such a distortion, or an order of the orbitals or charges.", "The ground state leaves out spin–orbit coupling, which is strong on Ru, and can change or remove the moments, and with them the order and any gap."]}, "run_times": {"this_property": ["Our DFT code, r²SCAN single point with Bader charges (15 atoms, 8×8×8 k-mesh, spin-polarised): 46 s on 16 vCPUs (Intel Xeon)."]}}